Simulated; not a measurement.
{"molecule": "GeCl2(OH)2", "what": "The cross section and rate for the ionisation of dichlorodihydroxygermane by electrons, with its polarisability, in the gas", "formula": "H2Cl2GeO2", "ligands": {"OH": "hydroxo"}, "about": "Each species is calculated as one molecule in vacuum, in its lowest form found. Molecules are chosen to fill series, and some have never been made.", "series": ["The ions of MCl2(OH)2, in the gas", "The ions of Ge(OH)2X2, in the gas", "The ions of GeCl2X2, in the gas", "The ions of GeClₙ(OH)2, in the gas", "The ions of GeCl₄₋ₙ(OH)ₙ, in the gas", "The ions of GeCl2(OH)ₙ, in the gas"], "method": {"structure": "The lowest form found of the neutral, a singlet, from starts that the learned potential OrbMol-v2 proposed. It was relaxed in ωB97X-D3(BJ), in PySCF.", "cross_section": "The binary-encounter-Bethe (BEB) model of Kim and Rudd (Phys. Rev. A 50, 3954), a formula with no fitted constant, on the binding and kinetic energies of Hartree–Fock orbitals from PySCF 2.15.1. Those are in def2-TZVP. The level with the largest share (92%) of the orbital that ωB97X-D3(BJ)'s ion lacks is moved to ωB97M-V's vertical ionisation energy, as is any that lies above that, and the others keep Hartree–Fock's energies, which are often too deep. The rates depend strongly on those levels, so they're rougher than the peak. It's the total over all the ions that a collision gives, but leaves out excitation followed by autoionisation. Orbitals of like energies are listed together. Atoms beyond Ne have that basis uncontracted, and SBKJC core potentials, after Huo and Kim (Chem. Phys. Lett. 319, 576). Ionisation from those cores is left out.", "on_G₀W₀'s_levels": "The same sum, on ωB97X-D3(BJ)'s orbitals in that basis, with their binding energies from PySCF's G₀W₀ (density-fitted, by analytic continuation), and with no level moved. Each estimates a band of the photoelectron spectrum, without spin–orbit coupling, though beyond about 20 eV a real band often breaks up into satellites. Levels that DFT puts deeper than 40 eV only keep DFT's energies, and are marked so. A level's make-up is Löwdin's, in the free atoms' orbitals.", "dipole_and_polarisability": "ωB97M-V without its VV10 term, in PySCF, with all electrons in x2c-TZVPPall and diffuse functions. The polarisability is the electronic part alone, from the dipole in small static fields."}, "checks_against_measurements": ["On 13 measured peak cross sections of main-group molecules (etchants, CO2 and halides of Si, Ga, Ge and Sn), BEB on Hartree–Fock's levels is off by a mean of 1.54 Å² (20.6%), and it misses the limits that were set beforehand (20% in values, 50% in their differences, and 85% of those with the right sign). Its mean signed error is -9.8%, and its largest is 3.71 Å². Its differences between related molecules are 38% off, and 10 of the 11 that are clearly not zero have the right sign. On those 13, BEB on G₀W₀'s levels is off by 22.7%, and misses the limits too. On 7 more (alcohols, oxides of nitrogen and C2H2), which are too few to judge, the two are off by 12.5% and 20.6%, or 16.1% and 19.5% with a rough value for SiMe4.", "The rates, and the cross sections away from the peak, aren't checked.", "On 240 measured photoelectron bands up to 20 eV, of 50 small closed-shell molecules with no metal (matched in order), G₀W₀ is off by a mean of 0.24 eV (1.6%) and at most 1.0 eV, which passes the limit of 3% that was set beforehand. On 58 measured first bands of closed shells, many with heavy atoms, G₀W₀ is off by a mean of 0.15 eV (1.3%) and at most 0.5 eV, which passes the limit of 3% that was set beforehand. Radicals' aren't checked.", "On 16 measured polarisabilities (of hydrides, halides, three metallocenes and OsO4), ωB97M-V is off by a mean of 0.31 Å³ (3.6%), which passes the limit of 6% that was set beforehand, as do its trends. It had no case like this one, so this counts as unchecked."], "vertical_ionisation_energy_eV": {"ωB97M-V": 11.92, "PBE0-D3(BJ)": 11.46, "r²SCAN-D4": 11.06, "B2GP-PLYP-D3(BJ)": 11.86, "CCSD(T)": 12.0}, "Hartree–Fock_orbitals_[binding_eV,kinetic_eV,electrons]": [[12.9, 25.0, 2, "moved to the ionisation energy"], [13.2, 26.4, 2], [13.4, 28.4, 4], [13.9, 43.1, 2], [14.6, 49.8, 2], [15.2, 48.5, 2], [15.8, 44.1, 2], [16.2, 44.0, 2], [18.1, 37.0, 2], [18.7, 52.4, 2], [21.4, 37.6, 2], [29.9, 14.7, 2], [30.6, 14.6, 2], [37.0, 70.5, 4], [560.3, 794.4, 4]], "BEB_cross_section_Å²": {"12 eV": 0.00751, "15 eV": 0.738, "20 eV": 3.18, "30 eV": 7.0, "50 eV": 10.5, "70 eV": 11.4, "100 eV": 11.3, "200 eV": 9.23, "500 eV": 5.51, "1000 eV": 3.36}, "its_peak": {"eV": 81, "Å²": 11.5}, "BEB_rate_coefficient_for_Maxwellian_electrons_m³_per_s": {"kT = 2 eV": {"value": 1e-16, "with_the_methods'_highest_and_lowest_ionisation_energies": [1e-16, 1.3e-16]}, "kT = 3 eV": {"value": 1.2e-15, "with_the_methods'_highest_and_lowest_ionisation_energies": [1.2e-15, 1.4e-15]}, "kT = 5 eV": {"value": 1.1e-14, "with_the_methods'_highest_and_lowest_ionisation_energies": [1.1e-14, 1.2e-14]}, "kT = 10 eV": {"value": 6.7e-14, "with_the_methods'_highest_and_lowest_ionisation_energies": [6.7e-14, 7e-14]}}, "on_G₀W₀'s_levels": {"G₀W₀_levels_[binding_eV,kinetic_eV,electrons,make-up]": [[12.1, 29.8, 2, "88% Cl 3p"], [12.4, 35.4, 4, "72% Cl 3p, 27% O 2p"], [12.7, 33.3, 2, "74% Cl 3p, 24% O 2p"], [12.7, 45.5, 2, "54% O 2p, 44% Cl 3p"], [13.1, 46.4, 2, "65% O 2p, 34% Cl 3p"], [13.8, 43.6, 2, "53% O 2p, 38% Cl 3p"], [14.4, 43.1, 2, "52% O 2p, 30% Cl 3p"], [14.9, 34.1, 2, "43% Cl 3p, 35% O 2p"], [16.8, 35.1, 2, "34% Cl 3p, 32% O 2p"], [17.4, 53.6, 2, "72% O 2p"], [19.9, 36.3, 2, "52% O 2p, 20% Ge 4s"], [25.3, 14.9, 2, "87% Cl 3s"], [26.0, 15.4, 2, "78% Cl 3s"], [31.9, 70.3, 4, "72% O 2s"], [523.7, 793.8, 4, "100% O 1s", "DFT's"]], "BEB_cross_section_Å²": {"15 eV": 1.16, "20 eV": 4.0, "30 eV": 8.24, "50 eV": 12.0, "70 eV": 12.9, "100 eV": 12.7, "200 eV": 10.3, "500 eV": 6.08, "1000 eV": 3.7}, "its_peak": {"eV": 78, "Å²": 13.0}, "BEB_rate_coefficient_for_Maxwellian_electrons_m³_per_s": {"kT = 2 eV": 1.5e-16, "kT = 3 eV": 1.7e-15, "kT = 5 eV": 1.3e-14, "kT = 10 eV": 8e-14}, "agreement": "Its first level, at 12.13 eV, is 2% above ωB97M-V's vertical ionisation energy without its spin–orbit shift. Its peak is 13% above that on Hartree–Fock's levels, and its rate at kT = 3 eV is 34% above theirs."}, "in_ωB97M-V": {"dipole_moment_D": 0.74, "mean_polarisability_Å³": 9.62}, "atoms_in_ωB97X-D3(BJ)_Å": "Ge 0.000 0.000 0.000; Cl -0.572 1.866 0.842; Cl 2.094 -0.218 0.291; O -0.910 -1.276 0.763; H -1.180 -1.058 1.660; O -0.353 -0.095 -1.704; H 0.380 0.195 -2.255", "run_times": ["ωB97X-D3(BJ) relaxations of a neutral species, with its vibrations, and its single points in four functionals and with spin–orbit coupling, and its ions at that structure, its Hartree–Fock orbitals and its dipole in small fields, in PySCF (7 atoms): 567 s on 4 vCPUs (AMD EPYC).", "ωB97X-D3(BJ) single points of a neutral and its cation, with the neutral's Hartree–Fock orbitals and G0W0 levels, in PySCF (7 atoms): 65 s on 4 vCPUs (Intel Xeon)."]}